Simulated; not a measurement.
{"formula": "Ca2YBiO6", "space_group": "R3", "property": "elastic stiffness", "method": {"name": "r²SCAN, from the stresses under strains of about 1% with the atoms relaxed, at 0 K", "program": "dft", "known_error": "In our tests of r²SCAN on semiconductors and insulators without moments, the bulk modulus was typically 6% from the measured one (167 crystals), and the shear modulus 4%, mostly too high (57)."}, "notes": ["The constants are the independent ones, in Voigt's notation, with x along a and y in the plane of a and b.", "The first three moduli are a polycrystal's, as Hill's means of Reuss's and Voigt's bounds, and they give the sound speeds and the Debye temperature. The hydrostatic bulk modulus is a single crystal's, in the limit of zero pressure. The minimum conductivity is Cahill's estimate of what vibrations alone would carry in the same solid fully disordered, at high temperature, and isn't the crystal's.", "An elastically stable crystal can still have unstable vibrations.", "The values leave out spin–orbit coupling.", "The remaining notes are on the crystal's structure and ground state.", "The gap in r²SCAN is typically 20 to 30% too narrow, by our tests."], "structure": {"cell": {"a": 5.77, "c": 14.835}, "sites": [["Ca", "3a", 0, 0, 0], ["Ca", "3a", 0, 0, 0.4981], ["Y", "3a", 0, 0, 0.2212], ["Bi", "3a", 0, 0, 0.7152], ["O", "9b", 0.0594, 0.3415, 0.7849], ["O", "9b", 0.0678, 0.7001, 0.2893]], "relaxed_in": "r²SCAN", "starting_structure": "a calculated one from the Alexandria database"}, "values": {"bulk_modulus_GPa": 128, "shear_modulus_GPa": 62.4, "young_modulus_GPa": 161, "poisson_ratio": 0.29, "elastically_stable": true, "elastic_constants_GPa": {"C11": 231, "C12": 106, "C13": 85.3, "C33": 164, "C44": 68.6, "C14": -1.8, "C15": -5.9}, "density_g_per_cm3": 5.52, "hydrostatic_bulk_modulus_GPa": 126, "bulk_modulus_bounds_GPa": [126, 131], "shear_modulus_bounds_GPa": [61.6, 63.2], "universal_anisotropy_index": 0.17, "bulk_over_shear_modulus": 2.06, "young_moduli_along_x_y_z_GPa": [165, 165, 121], "linear_compressibilities_along_x_y_z_per_TPa": [1.94, 1.94, 4.08], "longitudinal_sound_speed_km_per_s": 6.19, "transverse_sound_speed_km_per_s": 3.36, "mean_sound_speed_km_per_s": 3.75, "debye_temperature_K": 461, "minimum_lattice_thermal_conductivity_W_per_m_K": 1.2}, "ground_state": {"method": "r²SCAN", "program": "dft", "energy_above_hull_meV_per_atom": 0, "magnetic_order": "none"}, "run_times": {"this_property": ["r²SCAN relaxation in a fixed cell for the elastic constants, 4 runs (10 atoms, 5×5×5 k-mesh, 5 steps): 17 to 19 s each on 16 vCPUs (AMD EPYC), summing to 70 s.", "r²SCAN relaxation in a fixed cell for the elastic constants (10 atoms, 5×5×5 k-mesh, 2 steps): 15 s on 4 vCPUs (AMD EPYC).", "Together these used 20 vCPU-minutes."]}}